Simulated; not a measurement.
{"formula": "Rb2Ni3Se4", "space_group": "Fmmm", "property": "effective masses", "method": {"name": "r²SCAN+rVV10 without spin–orbit coupling or phonons, as the bare bands' conductivity masses, averaged over each edge's carriers at 300 K", "program": "The DFT code and BoltzTraP2 26.3.1", "known_error": "We have no test on the edges of a gap that may lie between d levels, whose masses depend strongly on the functional."}, "notes": ["A carrier's mass is the harmonic mean over directions.", "The distance to the next band is the least at one k-point, among the states within 0.1 eV of the edge.", "Coordinates of k are in the reciprocal axes of the conventional cell."], "caution": "Some of these results are doubtful; see the notes after them.", "values": {"electron_mass_mₑ": 1.1, "electron_masses_by_direction_mₑ": {"along a": 0.69, "along c": 1.1, "along b": 1.9}, "electron_density_of_states_mass_mₑ": 2.0, "effective_density_of_conduction_states_at_300_K_per_cm3": 6.9e+19, "conduction_bottom_at": "near k = (0.43, 0, 0.99)", "distance_to_the_next_conduction_band_eV": 0.45, "hole_mass_mₑ": 1.5, "hole_masses_by_direction_mₑ": {"along b": 0.99, "along a": 1.0, "along c": 36}, "hole_density_of_states_mass_mₑ": 3.6, "effective_density_of_valence_states_at_300_K_per_cm3": 1.7e+20, "valence_top_at": "near k = (0.67, 0, 0)", "distance_to_the_next_valence_band_eV": 0.27}, "structure": {"cell": {"a": 6.081, "b": 10.407, "c": 13.645}, "sites": [["Rb", "8i", 0, 0, 0.3452], ["Ni", "4a", 0, 0, 0], ["Ni", "8e", 0.25, 0.25, 0], ["Se", "16m", 0, 0.1672, 0.1122]], "relaxed_in": "r²SCAN+rVV10", "starting_structure": "a calculated one from the Open Quantum Materials Database"}, "ground_state": {"method": "r²SCAN+rVV10", "program": "dft", "energy_above_hull_meV_per_atom": 0, "magnetic_order": "none"}, "notes_on_the_results": {"notes": ["The gap of these bands, 0.66 eV, is well under HSE06's with spin–orbit coupling, 1.74, but HSE06 can overstate the gaps of such compounds, so either may be the nearer.", "The remaining notes are on the crystal's structure and ground state.", "At its size, the gap in r²SCAN+rVV10 is typically 20 to 40% too narrow, by our tests, and can be under half the real one."]}, "run_times": {"this_property": ["r²SCAN+rVV10 single point with band energies, 2 runs (9 atoms, 5×5×5 k-mesh): 15 s (bands at 1 k-point) and 17 s (bands at 48 k-points) on 4 vCPUs (Intel Xeon).", "r²SCAN+rVV10 single point with band energies, 4 runs (9 atoms, 5×5×5 k-mesh): from 9 s to 23 s (both of those: bands at 320 k-points) on 16 vCPUs, summing to 73 s.", "BoltzTraP2, band interpolation and Boltzmann transport (9 atoms, 5 bands, 532 irreducible k-points): 7 s on 4 vCPUs (AMD EPYC).", "Together these used 22 vCPU-minutes."]}}